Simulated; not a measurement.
{"formula": "HoN", "space_group": "Fm-3m", "property": "relaxed structure and ground state", "method": {"name": "r²SCAN+D3", "program": "our DFT code", "in_general": "The crystal is relaxed with density functional theory in our DFT code, a plane-wave PAW code, using r²SCAN+D3, with spin. That is r²SCAN, a meta-GGA functional, with the D3(BJ) correction for dispersion forces. DFT starts from a learned potential's guess (PET-MAD or PET-OMat) where that lies near the starting structure, and from the starting structure too where the guess goes far. A few collinear magnetic orders are tried wherever a moment survives, and the relaxation keeps the starting symmetry unless such an order lowers it. All this is at 0 K, for perfectly ordered crystals, without zero-point energy, spin–orbit coupling or a Hubbard U. D3 adds an attraction between pairs of atoms, whose strength goes by their elements and their numbers of neighbours. It is used with Becke–Johnson damping and without its three-body term. D4 has one, but its pair terms differ too, since they depend on charges and have other fitted numbers. In the binding between layers, chains or molecules, that difference outweighed the triples in about half of 38 crystals that we compared. For some elements the pairs' strength can change abruptly with the number of neighbours, which put steps of up to 75 meV per atom in the energies of their measured crystals as we scaled the cells. Such steps turned up with Cr, Mn, Fe, Co, Ni, Ge, Mo, Tc, Ru, Pd, In, Sn, W, Re, Tl and Pb, though seldom with some of them.", "caveats": ["Holding 4f in the core leaves false steps in formation energy. Beyond La's own error against measurement, our sesquioxides in plain r²SCAN are bound too weakly by 0.4 eV for each Pr, 0.25 for Nd and 0.1 for Sm, and too strongly by up to 0.1 for Tb to Er and 0.2 for Tm.", "The steps are smaller in alloys. The energy above competing phases mostly cancels these steps. A frozen 4f shell overstates the lanthanides' contraction. In our r²SCAN tests against measured cells, insulators' volumes were typically 2% too large with Pr or Nd and 1 to 2% too small with Dy to Tm, against 0.5% too large with Y, La or Lu.", "Our PAW files hold the 4f electrons of Ho in the core, as those of a trivalent ion, so its 4f moments and levels are left out unless a method treats that shell by name."]}, "notes": ["Ho is calculated as trivalent, with its 4f electrons held in the core, so their moment and levels are left out. Its PAW file is pslibrary's, regenerated by Quantum ESPRESSO 7.5's atomic code with an added f projector that was set by agreement with VASP.", "Holding 4f in the core leaves false steps in formation energy. Beyond La's own error against measurement, our sesquioxides in plain r²SCAN are bound too weakly by 0.4 eV for each Pr, 0.25 for Nd and 0.1 for Sm, and too strongly by up to 0.1 for Tb to Er and 0.2 for Tm. Gd's and Lu's, with 4f in the valence, are 0.15 and 0.2 too weak on that scale. The steps are smaller in alloys. The energy above competing phases mostly cancels these steps. A frozen 4f shell overstates the lanthanides' contraction. In our r²SCAN tests against measured cells, insulators' volumes were typically 2% too large with Pr or Nd and 1 to 2% too small with Dy to Tm, against 0.5% too large with Y, La or Lu."], "values": {"volume_Å3_per_atom": 14.13, "density_g_per_cm3": 10.52, "formation_energy_eV_per_atom": -2.107, "band_gap_eV": 0.38, "least_direct_gap_eV": 0.78, "magnetic_order_without_4f_moments": "none"}, "structure": {"cell": {"a": 4.835}, "sites": [["Ho", "4a", 0, 0, 0], ["N", "4b", 0.5, 0.5, 0.5]], "relaxed_in": "r²SCAN+D3", "starting_structure": "a measured one from the Crystallography Open Database", "before_relaxation": {"space_group": "Fm-3m", "cell": {"a": 4.87}, "sites": [["Ho", "4a", 0, 0, 0], ["N", "4b", 0.5, 0.5, 0.5]]}}, "measured": ["Measured at an unlisted temperature: a = 4.870 Å (Child et al., Physical Review 131, 922, 1963; COD 1537714). The relaxed volume is 2.1% smaller."], "notes_on_the_results": {"notes": ["Relaxed HoN: space group Fm-3m, 2 atoms in the primitive cell, 14.13 Å³ per atom, 10.52 g/cm³", "Neighbours: Ho has 6 N at 2.42 Å and 12 Ho at 3.42 Å [HoN₆ octahedron]. N has 6 Ho at 2.42 Å.", "Formation energy: −2.107 eV per atom, from hcp Ho (space group P6_3/mmc, with weak ferromagnetic 5d moments in r²SCAN+D3) and N₂ molecules.", "Magnetism: no moments survive from a start with parallel spins. Ho's 4f moment is left out, since its 4f electrons are held in the core.", "Band gap (r²SCAN+D3): 0.38 eV, indirect, from Γ to X. The least direct gap is 0.78 eV, at X."]}, "run_times": {"this_calculation": ["Our DFT code, r²SCAN+D3 single point, 3 runs (2 atoms): from 1 s (7×7×7 k-mesh, spin-polarised) to 1 s (11×11×11 k-mesh) on 4 vCPUs (AMD EPYC), summing to 3 s.", "Our DFT code, r²SCAN+D3 relaxation (2 atoms, 9×9×9 k-mesh, 4 steps): 2 s on 4 vCPUs (AMD EPYC).", "Our DFT code, r²SCAN+D3 single point with band energies, 2 runs (2 atoms, 9×9×9 k-mesh): 1 s (bands at 146 k-points) and 1 s (bands at 5 k-points) on 4 vCPUs (AMD EPYC).", "s-dftd3, D3 dispersion energies at several volumes (2 atoms): 1 s on 4 vCPUs (AMD EPYC).", "Together these used 32 vCPU-seconds."]}}